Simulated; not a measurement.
{"formula": "MoTe2", "space_group": "P2_1/m", "property": "dilute substitutional solute", "of": {"solute": "Cu"}, "method": {"name": "r²SCAN+rVV10 supercell, relaxed in a fixed cell and corrected for its strain", "program": "dft", "known_error": "In pure non-magnetic metals, plain r²SCAN missed 22 measured heats of solution by 0.13 eV on average and up to 0.5, 32 changes of volume by 0.6 Å³ and up to 3.8, with transition metals' the worst, and 18 bindings with a vacancy by 0.07 eV and up to 0.2, and all three heats at saturation were 0.3 to 0.7 eV too high; no compound was checked."}, "notes": ["One atom of Cu took the place of one of Mo or Te in a supercell of 48 atoms that repeats every 9.4 Å, and the atoms were relaxed in the fixed cell. Each of six unlike sites was calculated.", "An element's sites are numbered in the order in which the structure lists them.", "The values leave out spin–orbit coupling."], "values": {"replaces": "Mo", "site": ["Mo", "2e", 0.1791, 0.25, 0.4929], "heat_of_solution_from_its_element_eV": 1.16, "chemical_potential_of_the_replaced_atom_for_that_heat_from_its_element_eV": -0.87, "heat_of_solution_at_saturation_eV": 1.3, "change_of_volume_Å3_per_solute_atom": 3.4}, "structure": {"cell": {"a": 6.321, "b": 3.493, "c": 14.178, "beta": 92.65}, "sites": [["Mo", "2e", 0.1791, 0.25, 0.4929], ["Mo", "2e", 0.6807, 0.25, 0.0074], ["Te", "2e", 0.0838, 0.25, 0.1022], ["Te", "2e", 0.4078, 0.25, 0.8549], ["Te", "2e", 0.5614, 0.25, 0.3976], ["Te", "2e", 0.9356, 0.25, 0.645]], "relaxed_in": "r²SCAN+rVV10", "starting_structure": "a calculated one from the Materials Project"}, "ground_state": {"method": "r²SCAN+rVV10", "program": "dft", "energy_above_hull_meV_per_atom": 15, "magnetic_order": "none"}, "notes_on_the_results": {"notes": ["Its heat of solution on Mo1 is 1.16 eV, counted from fcc Cu (space group Fm-3m). That is for the growth of the host that favours the solute most, with a chemical potential, counted from the element at 0 K, of −0.87 eV for Mo, in equilibrium with elemental Te. The heat would be 1.20 eV on Mo2, 1.86 eV on Te3, 1.89 eV on Te1, 2.61 eV on Te2 and 2.62 eV on Te4, in the growth that favours each. So those differences needn't be site preferences. The Cu prefers the site of Mo1 to that of Te3 by 1.00 eV where the host is grown poorest in Mo, and the site of Mo1 to that of Te3 by 0.12 eV where it is poorest in Te. At saturation the heat on Mo1 is 1.30 eV, with chemical potentials, counted from the elements at 0 K, of −0.14 eV for Cu and −0.87 eV for Mo, in equilibrium with elemental Te and solid CuTe from the Materials Project. The higher the heat at saturation, the less dissolves.", "With the Cu on Mo1, relaxing moves the nearest atoms: 6 Te by between 0.11 Å inwards and 0.44 Å outwards; 2 Mo by 0.11 Å outwards. The Cu ends 0.09 Å off the site, and as nearest neighbours has 6 Te at 2.57 to 3.29 Å and 2 Mo at 2.99 Å. By the cell's stress and the host's bulk modulus, each atom of Cu would swell the crystal by 3.4 Å³, or 13% of a mean atom's volume. The Cu has next to no moment.", "On Mo2 the Cu would change the volume by +3.6 Å³, and has 6 Te at 2.57 to 3.32 Å and 2 Mo at 2.98 Å. On Te3 it would change the volume by −5.8 Å³, and has 3 Mo at 2.64 to 2.74 Å. On Te1 it would change the volume by −6.4 Å³, and has 3 Mo at 2.65 to 2.74 Å. On Te2 it would change the volume by −6.6 Å³, ends 0.65 Å off the site, and has 3 Mo at 2.56 to 2.74 Å.", "No site between the atoms was calculated. Each cell was relaxed again after the Cu had been pushed 0.3 Å off its place, so that no symmetry could hold it. That gained no more than 0.02 eV. A lower form may still have been missed. Zero-point motion and the entropy of vibrations are left out.", "The remaining notes are on the crystal's structure and ground state.", "The crystal lies 15 meV per atom above another structure of this formula, a measured one (COD 9009147) in space group P6_3/mmc."]}, "run_times": {"this_property": ["Choice of a supercell: 3 s on 16 vCPUs (Intel Xeon).", "r²SCAN+rVV10 single point (12 atoms, 480 k-points): 21 s on 16 vCPUs (AMD EPYC).", "r²SCAN+rVV10 single point, 18 runs: from 19 s (12 atoms, 480 k-points) to 2.2 min (48 atoms, 120 k-points) on 16 vCPUs (AMD EPYC), summing to 27 min.", "r²SCAN+rVV10 relaxation in a fixed cell, 18 runs (48 atoms, 16 k-points): from 48 s (5 steps) to 2.1 min (12 steps) on 16 vCPUs (AMD EPYC), summing to 26 min.", "Together these used 14 vCPU-hours.", "Its runs, timed or not, include those on the perfect crystal, but not any shared ones behind its elements' energies and its competing phases."]}}